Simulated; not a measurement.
{"formula": "CuAuSn", "space_group": "I4/mmm", "property": "phonon spectrum", "method": {"name": "harmonic phonons by finite displacements in r²SCAN", "program": "The DFT code for the forces and phonopy 4.13 for the interpolation, with our own scripts for the force constants and sums", "known_error": "In our tests on crystals that r²SCAN makes metals without moments, the entropy at 298 K was typically 2% from the measured one and at worst 13% too low (13 crystals), the highest optical frequency at Γ, without any longitudinal shift, typically 4% and at worst 14% (14), and the zone's boundary wasn't tested."}, "notes": ["The force constants are from frozen waves at 10 distinct wavevectors, on a superlattice that is at least 11 Å across. The softest waves were calculated again with more k-points.", "The electrons are smeared by 0.15 eV, which weakens any anomaly that comes from the Fermi surface.", "The sums over the modes are given whether or not the crystal survives to each temperature, and leave out anharmonicity, thermal expansion and the electrons' part.", "The k-points can move a metal's low modes far: in our tests a denser mesh raised one by half in one metal, and made a large imaginary one real in another.", "An instability that the Fermi surface causes between the calculated wavevectors could be missed, as could a weak one to a uniform strain.", "The Debye temperature is that of a Debye spectrum with the same mean frequency, and can lie far from the usual one, which rests on the sound waves.", "The dispersion's lines are in the reciprocal axes of the conventional cell, and run from Γ up to the wave that doubles the primitive cell. A point with * is interpolated, which is least sure for the lowest branches, and can make a real mode imaginary.", "Wavevectors q are in the reciprocal axes of the conventional cell.", "The values leave out spin–orbit coupling."], "structure": {"cell": {"a": 4.109, "c": 12.839}, "sites": [["Cu", "4c", 0, 0.5, 0], ["Au", "4e", 0, 0, 0.1312], ["Sn", "4e", 0, 0, 0.3451]], "relaxed_in": "r²SCAN", "starting_structure": "a calculated one from the Materials Project"}, "values": {"has_imaginary_modes": false, "highest_frequency_cm-1": 191, "optical_frequencies_at_gamma_cm-1": [36, 36, 56, 56, 80, 116, 116, 116, 116, 134, 143, 150, 171, 171, 172], "frequencies_at_zone_boundary_cm-1": {"q = (1/2, 1/2, 0)": [26, 44, 59, 63, 69, 72, 74, 74, 91, 102, 122, 129, 139, 143, 153, 175, 177, 191], "q = (1/2, 0, 1/2)": [29, 48, 52, 53, 57, 64, 82, 87, 89, 102, 103, 106, 132, 146, 166, 167, 170, 176], "q = (0, 0, 1)": [29, 29, 50, 50, 52, 52, 73, 85, 110, 110, 119, 119, 123, 140, 147, 172, 172, 182]}, "dispersion_cm-1": {"(ζ, 0, 0)": {"ζ = 0": [0, 0, 0, 36, 36, 56, 56, 79, 116, 116, 116, 116, 134, 143, 150, 171, 171, 172], "ζ = 1/4*": [29, 32, 41, 48, 59, 63, 64, 74, 104, 108, 108, 111, 136, 150, 157, 169, 171, 173], "ζ = 1/2": [27, 47, 51, 55, 62, 62, 80, 89, 91, 95, 102, 108, 134, 142, 164, 167, 172, 175], "ζ = 3/4*": [33, 41, 44, 50, 51, 66, 79, 85, 98, 102, 112, 120, 127, 139, 156, 170, 174, 179], "ζ = 1": [29, 29, 50, 50, 52, 52, 73, 85, 110, 110, 119, 119, 123, 140, 147, 172, 172, 182]}, "(ζ, ζ, 0)": {"ζ = 0": [0, 0, 0, 36, 36, 56, 56, 79, 116, 116, 116, 116, 134, 143, 150, 171, 171, 172], "ζ = 1/8*": [22, 24, 40, 42, 47, 55, 63, 77, 109, 109, 111, 116, 135, 150, 152, 169, 172, 174], "ζ = 1/4": [41, 44, 47, 53, 55, 69, 72, 75, 96, 104, 109, 118, 137, 148, 163, 166, 172, 182], "ζ = 3/8*": [36, 50, 57, 58, 67, 68, 69, 74, 93, 102, 120, 123, 139, 144, 156, 174, 174, 189], "ζ = 1/2": [26, 44, 59, 63, 69, 72, 74, 74, 91, 102, 122, 129, 139, 143, 153, 175, 177, 191]}, "(0, 0, ζ)": {"ζ = 0": [0, 0, 0, 36, 36, 56, 56, 79, 116, 116, 116, 116, 134, 143, 150, 171, 171, 172], "ζ = 1/4*": [11, 11, 25, 38, 38, 56, 56, 81, 114, 114, 117, 117, 135, 144, 147, 171, 171, 174], "ζ = 1/2": [20, 20, 43, 43, 47, 54, 54, 83, 113, 113, 119, 119, 136, 140, 146, 172, 172, 178], "ζ = 3/4*": [27, 27, 48, 48, 53, 53, 66, 84, 111, 111, 119, 119, 129, 139, 147, 172, 172, 181], "ζ = 1": [29, 29, 50, 50, 52, 52, 73, 85, 110, 110, 119, 119, 123, 140, 147, 172, 172, 182]}}, "density_of_states": {"bin_width_cm-1": 10, "percent_of_modes": [0, 0, 2, 5, 9, 11, 7, 6, 5, 6, 8, 6, 2, 6, 5, 3, 6, 10, 3, 0]}, "mean_frequency_cm-1": 102, "mean_frequency_by_element_cm-1": {"Cu": 121, "Au": 81, "Sn": 104}, "debye_temperature_of_the_mean_frequency_K": 196, "widest_gap_cm-1": 0, "zero_point_energy_meV_per_atom": 19.0, "vibrational_free_energy_meV_per_atom": {"50 K": 17, "100 K": 9, "200 K": -21, "298 K": -64, "600 K": -238, "1000 K": -529}, "vibrational_entropy_J_per_K_mol_atoms": {"50 K": 9.1, "100 K": 21.0, "200 K": 36.5, "298 K": 46.1, "600 K": 63.3, "1000 K": 76.0}, "isochoric_heat_capacity_J_per_K_mol_atoms": {"50 K": 13.4, "100 K": 20.5, "200 K": 23.6, "298 K": 24.3, "600 K": 24.8, "1000 K": 24.9}, "isochoric_specific_heat_at_298_K_J_per_g_K": 0.193, "mean_on_site_force_constant_N_per_m": {"Cu": 66, "Au": 98, "Sn": 85}, "rms_displacement_along_one_axis_at_298_K_Å": {"Cu": 0.152, "Au": 0.107, "Sn": 0.105}, "rms_displacement_along_one_axis_at_0_K_Å": {"Cu": 0.056, "Au": 0.037, "Sn": 0.04}, "rms_displacement_by_axis_at_298_K_Å": {"Cu": {"c": 0.106, "perpendicular to c": 0.17}, "Au": {"c": 0.108, "perpendicular to c": 0.106}, "Sn": {"c": 0.104, "perpendicular to c": 0.105}}}, "ground_state": {"method": "r²SCAN", "program": "dft", "energy_above_hull_meV_per_atom": 24, "magnetic_order": "none"}, "notes_on_the_results": {"notes": ["The zone's boundary is listed only where a wave doubles the cell. The softest mode there has 51% of its kinetic energy on Au, 27% on Cu and 22% on Sn. Cu moves furthest.", "The spectrum has no gap wider than 6 cm⁻¹."]}, "run_times": {"this_property": ["r²SCAN single point, 2 runs (6 atoms): 17 s (1,024 k-points) and 23 s (2,304 k-points) on 4 vCPUs (Intel Xeon).", "r²SCAN single point, 45 runs: from 15 s (6 atoms, 1,024 k-points) to 2.1 min (24 atoms, 256 k-points) on 16 vCPUs, summing to 58 min.", "phonopy, phonon spectrum and thermal properties from given force constants (6 atoms): 3 s on 4 vCPUs (AMD EPYC).", "phonopy, phonon density of states from given force constants (6 atoms): 2 s on 4 vCPUs (AMD EPYC).", "phonopy, phonon dispersion from given force constants (6 atoms): 2 s on 4 vCPUs (AMD EPYC).", "Together these used 15 vCPU-hours."]}}